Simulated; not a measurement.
{"formula": "V4CP2N", "space_group": "P-3m1", "property": "plasma frequency and Fermi velocity", "method": {"name": "r²SCAN", "program": "The DFT code and BoltzTraP2 26.3.1", "known_error": "In our tests on 28 metals, its plasma frequencies missed the measured ones by 13% in the median and were mostly too high, most of all in the magnets Fe and FeSn, at 1.7 and 2.6 times the measured."}, "notes": ["BoltzTraP2 interpolated the bands from 266 irreducible k-points. The sums over the Fermi surface are at 300 K, without spin–orbit coupling. The plasma frequency is Drude's, unscreened. All electrons are taken to have one mean free path λ, which isn't calculated. Correlations that make electrons heavier are left out."], "structure": {"cell": {"a": 3.06, "c": 10.815}, "sites": [["V", "2d", "1/3", "2/3", 0.0981], ["V", "2d", "1/3", "2/3", 0.4055], ["C", "1a", 0, 0, 0], ["P", "2d", "1/3", "2/3", 0.7488], ["N", "1b", 0, 0, 0.5]], "relaxed_in": "r²SCAN", "starting_structure": "a calculated one from the Open Quantum Materials Database"}, "values": {"plasma_frequency_eV": 4.09, "rms_fermi_velocity_1e5_m_per_s": 3.51, "resistivity_times_mean_free_path_1e-16_ohm_m2": 11.0, "lowest_plasma_frequency_eV": 4.07, "highest_plasma_frequency_eV": 4.1, "resistivity_times_mean_free_path_along_best_axis_1e-16_ohm_m2": 10.4, "resistivity_times_mean_free_path_along_worst_axis_1e-16_ohm_m2": 12.6}, "ground_state": {"method": "r²SCAN", "program": "dft", "energy_above_hull_meV_per_atom": 78, "magnetic_order": "none"}, "notes_on_the_results": {"notes": ["The plasma frequency is 4.10 eV in the ab plane and 4.07 along c, with a root mean square of 4.09. On their own k-mesh, these sums have 0.57 states per eV and atom at the Fermi level.", "The resistivity times λ is 10.4 × 10⁻¹⁶ Ω m² in the ab plane and 12.6 along c, with a harmonic mean of 11.0."]}, "run_times": {"this_property": ["r²SCAN single point with band energies (8 atoms, 676 k-points, bands at 101 k-points): 12 s on 4 vCPUs (AMD EPYC).", "r²SCAN single point with band energies, 2 runs (8 atoms, 676 k-points): 5 s (bands at 266 k-points) and 9 s (bands at 320 k-points) on 16 vCPUs (AMD EPYC).", "BoltzTraP2, band interpolation and Boltzmann transport, 2 runs (8 atoms, 6 bands): 4 s (101 irreducible k-points) and 4 s (266 irreducible k-points) on 4 vCPUs (Intel Xeon).", "Together these used 5.1 vCPU-minutes."]}}